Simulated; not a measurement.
{"formula": "RaCuFeF7", "space_group": "C2", "property": "magnetic ground state among collinear orders", "method": {"name": "r²SCAN+U (U = 2.5 eV on Fe)", "program": "dft", "known_error": "On oxides and halides with a U in our tests, it told rightly whether a magnet has a net moment or is an antiferromagnet in 158 of 184, missed measured ordered moments by 0.3 μB on average, and gave an order to 10 of 11 that really have none."}, "notes": ["The moments are spins alone, and a site's is that within a sphere whose radius is about 0.4 of its atom's shortest bond.", "A label such as F3 counts that element's sites, in the structure's order.", "The values with spin–orbit coupling rest on a further run, with no atom moved and the spins started along c. All the others leave it out.", "Nearly all the compounds of Ra from which the hull is built are copies of like elements' compounds, so a missing competing phase is likelier than usual."], "caution": "Some of these results are doubtful; see the notes after them.", "structure": {"cell": {"a": 10.831, "b": 10.112, "c": 5.695, "beta": 118.92}, "sites": [["Ra", "2a", 0, 0, 0], ["Ra", "2b", 0, 0.3733, 0.5], ["Cu", "4c", 0.1841, 0.5859, 0.1297], ["Fe", "4c", 0.1918, 0.7962, 0.644], ["F", "2a", 0, 0.5112, 0], ["F", "2b", 0, 0.8768, 0.5], ["F", "4c", 0.1247, 0.7463, 0.2754], ["F", "4c", 0.1264, 0.2319, 0.2547], ["F", "4c", 0.1332, 0.6367, 0.7465], ["F", "4c", 0.135, 0.1425, 0.7603], ["F", "4c", 0.2448, 0.8903, 0.9758], ["F", "4c", 0.2491, 0.9643, 0.5353]], "relaxed_in": "r²SCAN+U (U = 2.5 eV on Fe)", "starting_structure": "a guess, made by putting other elements into another crystal's structure, with its cell estimated from like compounds, by learned potentials and a fit to DFT's volumes"}, "values": {"magnetic_order": "antiferromagnetic", "kind_of_order_is_decided_in_this_method": true, "net_moment_μB_per_formula_unit": 0.0, "site_moments_μB": {"Cu": [0.75, -0.75], "Fe": [4.02, -4.02], "F3": [0.08, -0.08], "F4": [0.12, -0.12], "F5": [0.07, -0.07], "F6": [0.08, -0.08], "F7": [0.08, -0.08], "F8": [0.05, -0.05]}, "with_spin_orbit": {"sizes_of_spin_moments_μB": {"Cu": 0.74, "Fe": 4.02}}, "without_it_on_the_same_k_points": {"sizes_of_spin_moments_μB": {"Cu": 0.75, "Fe": 4.02}}, "list_of_orders": [{"order": "the ground state's order (spins opposed in all of the Cu–Fe pairs at 3.23 Å, all of the Cu–Cu pairs at 3.51 Å, all of the Cu–Fe pairs at 3.52 Å and all of the Fe–Fe pairs at 3.66 Å)", "energy_meV_per_magnetic_atom": -13.5}, {"order": "spins opposed in none of the Cu–Fe pairs at 3.23 Å, all of the Cu–Cu pairs at 3.51 Å, all of the Cu–Fe pairs at 3.52 Å and all of the Fe–Fe pairs at 3.66 Å", "energy_meV_per_magnetic_atom": -11.9}, {"order": "spins opposed in all of the Cu–Fe pairs at 3.23 Å, none of the Cu–Cu pairs at 3.51 Å, all of the Cu–Fe pairs at 3.52 Å and all of the Fe–Fe pairs at 3.66 Å", "energy_meV_per_magnetic_atom": -11.0}, {"order": "Cu opposed to Fe (spins opposed in all of the Cu–Fe pairs at 3.23 Å, none of the Cu–Cu pairs at 3.51 Å, all of the Cu–Fe pairs at 3.52 Å and none of the Fe–Fe pairs at 3.66 Å)", "energy_meV_per_magnetic_atom": -6.1}, {"order": "parallel spins", "energy_meV_per_magnetic_atom": 0}]}, "ground_state": {"method": "r²SCAN+U", "program": "dft", "energy_above_hull_meV_per_atom": 0}, "notes_on_the_results": {"notes": ["By their coarse meshes of k-points, the list's energies can be several meV off.", "Spins are opposed in all of the Cu–Fe pairs at 3.22 Å and in all of the Cu–Cu pairs at 3.52 Å.", "This is the lowest state found from 19 collinear starts. The list's distances and energies, per Cu or Fe atom, are from rougher runs with fewer k-points, on the structure relaxed from parallel spins. With the two compared states relaxed and with the full k-points, this state lies 14.1 meV per Cu or Fe atom below parallel spins. The list leaves out further states, from −9.7 up.", "The crystal has moments on Cu, which has no U, and in our tests on such compounds the gap in r²SCAN+U was typically a third of HSE06's."]}}